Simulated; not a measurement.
{"material": "amorphous SiO₂/largely crystalline HfO₂ with an oxide layer of 50% Ba and 50% P", "family": "dipole layers between amorphous silica and largely crystalline hafnia", "design": {"dopant": "P", "codopant": "Ba", "share": 50}, "added_cations_1e14_per_cm2": {"Ba": 3.63, "P": 3.63}, "method": "Learned potentials made this structure. NEP89 quenched the two films, and PET-MAD relaxed them, and then, with every mass set to 25 u, melted the middle of the stack at 5000 K, held it at 3200 K for 4.5 ps, cooled it to 1400 K in 9 ps and then to 100 K, and relaxed it. r²SCAN at 500 eV (PAW, Γ point, dipole correction) then relaxed it for up to 12 steps, towards 0.12 eV/Å. Atoms tagged 0 stayed where the potentials put them, and those tagged 2 moved as one body. The undoped stacks' and crystalline oxides' values were calculated beforehand in the DFT code, with the same PAW files. A threshold shift is the vacuum step of a blank, which is the same stack with a layer of HfO₂, less this stack's. In trials with P alone, no chain of bonds joined the silica to the hafnia in 3 of 16 cells. The shift of such a cell is that of two separate faces with the oxide between them, and not of a bonded gate stack.", "check_against_measurements": "This method missed its check: for six elements, differences between mean shifts were 0.32 V off, where 0.25 was allowed and predicting no change gives 0.44. That supports a large change's direction, and not its size. The other quantities are unchecked. No measured shift was compared for Ba. No measured shift was compared for P.", "limits": "There is no silicon channel, gate metal or fixed charge, and the layer was put at the interface by hand. The potentials have no explicit long-range electrostatics. PET-MAD's energies favour large dipoles more than r²SCAN's do, so it probably exaggerates differences between layers. The slab's free faces can set its gap. The melt's height is fixed by an assumed volume for each oxide, which the added thickness mostly repeats.", "note": "This is one small glass. Its step scatters from glass to glass by 0.6 to 1.2 V, depending on the layer, so only the mean of many is a prediction. A state's shares are as the DFT code divides it among the atoms, and another division would give other shares.", "zero_of_the_shifts": "The blank only adds HfO₂ to HfO₂, which should shift nothing, yet its vacuum step lies 0.26 ± 0.05 V from that of the stack with no layer, for an unknown cause. So the zero of these shifts is unsure by about that much, and those from the blank were mostly more negative than the measured ones.", "threshold_shift_of_all_cells_V": {"mean": -0.84, "standard_error": 0.082, "cells": 128, "mean_from_the_stack_with_no_layer": -0.575}, "r2SCAN": {"vacuum_step_hafnia_less_silica_eV": 1.02, "slab_gap_eV": 3.04, "highest_filled_state_shares": {"O": 0.95, "Si": 0.0, "Hf": 0.05, "P": 0.0, "Ba": 0.0}, "lowest_empty_state_shares": {"O": 0.75, "Si": 0.24, "Hf": 0.0, "P": 0.0, "Ba": 0.02}, "threshold_shift_V": -2.943, "largest_force_left_eV_per_angstrom": 0.066, "dopants": {"Ba": {"effective_coordination_number": 5.9, "oxygen_bond_angstrom": 2.745, "share_of_its_oxygens_on_Si": 0.1, "share_of_its_oxygens_on_Hf": 0.62}, "P": {"effective_coordination_number": 3.9, "oxygen_bond_angstrom": 1.54, "share_of_its_oxygens_on_Si": 0.12, "share_of_its_oxygens_on_Hf": 0.5}}, "Si_O_Si_bridges": 47, "oxygens_on_one_Si": 2, "O_O_bonds": 0}, "structure_from_the_learned_potentials": {"cell_angstrom": [10.5, 10.5, 30.0], "elements": "O O O O O Si O Si O O O O Si O Si O Si O Si O O O O Si O Si Si Si O Si O O O Si O Si Si O Si Si O O Si O O Si O Si O O O O O O O Si Si O O O O Si O O O O O O Si O O Si O O O O Hf O Hf Hf Hf Hf O O O O O O O Hf O O O O O O Hf O Hf Hf O O O O O O Hf O O O O Hf O Hf O O O Hf O Hf O O O O Hf O O O O O Hf Hf Hf O O Hf Hf O O Hf O Hf Hf Hf O O O O P O O P Ba Ba P O Ba O O O O Ba P O O O", "tags": "1110100010101001100111111110100100011111110100100011001110100000010000101121112222212122212111212212111121221121212122222211221222121111121121121111111111111111111111", "positions_angstrom": [[4.222, 1.814, 10.236], [2.149, 7.818, 9.879], [5.945, 5.634, 11.514], [7.817, 4.798, 7.97], [10.436, 4.038, 12.105], [1.522, 1.25, 6.219], [5.402, 3.393, 7.713], [4.64, 0.647, 6.35], [6.074, 10.274, 12.911], [2.52, 8.545, 5.399], [4.115, 4.689, 9.775], [1.077, 5.396, 6.699], [4.571, 0.426, 9.456], [9.558, 6.74, 7.931], [8.636, 4.002, 6.813], [9.531, 0.9, 9.266], [3.043, 7.39, 12.897], [3.071, 0.876, 6.105], [10.462, 2.067, 8.572], [4.178, 8.544, 12.842], [1.706, 8.223, 12.441], [7.614, 6.759, 9.751], [3.786, 0.851, 12.597], [9.786, 5.353, 11.42], [10.311, 1.315, 11.737], [0.995, 8.039, 10.991], [4.507, 10.084, 13.299], [1.106, 8.886, 6.116], [8.441, 5.938, 12.151], [4.436, 5.568, 5.718], [0.708, 10.421, 5.656], [0.628, 2.883, 9.796], [4.964, 9.688, 5.716], [10.241, 6.297, 6.511], [1.336, 2.779, 5.613], [6.71, 9.719, 11.523], [4.463, 5.02, 11.32], [8.172, 10.361, 11.298], [3.66, 2.199, 11.716], [9.642, 0.205, 10.734], [3.443, 6.126, 11.944], [9.412, 4.887, 9.931], [2.011, 4.146, 6.246], [0.015, 9.312, 10.734], [1.316, 8.785, 7.743], [4.153, 4.334, 8.197], [2.121, 2.624, 11.863], [5.995, 3.208, 6.188], [0.04, 7.7, 5.733], [4.352, 5.691, 7.338], [0.216, 6.65, 11.238], [8.368, 4.922, 16.444], [7.597, 3.036, 6.082], [9.241, 5.176, 5.844], [3.169, 10.102, 9.425], [0.599, 2.707, 11.395], [7.198, 6.622, 11.313], [9.753, 3.099, 7.554], [6.906, 8.126, 11.779], [5.626, 4.54, 5.323], [3.855, 8.33, 7.638], [4.02, 8.399, 6.008], [4.667, 7.1, 5.272], [5.421, 1.825, 5.584], [1.115, 1.322, 7.764], [5.719, 10.098, 10.285], [2.792, 3.655, 7.599], [5.012, 0.698, 7.934], [2.661, 8.774, 8.66], [3.067, 4.83, 5.204], [4.449, 3.59, 12.153], [8.626, 5.834, 8.899], [5.846, 10.462, 21.207], [3.333, 9.279, 19.67], [2.372, 2.07, 24.795], [4.147, 6.93, 19.879], [4.229, 5.121, 20.551], [6.112, 6.025, 21.167], [7.621, 8.467, 24.368], [2.37, 5.881, 23.273], [0.621, 8.468, 24.371], [0.621, 3.217, 24.37], [7.621, 6.994, 22.98], [6.649, 3.016, 17.238], [0.62, 9.719, 22.786], [8.79, 1.538, 16.421], [0.622, 1.746, 22.98], [5.872, 7.322, 24.794], [0.622, 4.469, 22.788], [1.877, 4.079, 17.899], [9.369, 9.761, 24.742], [2.314, 5.572, 21.211], [9.79, 1.998, 18.74], [2.306, 2.104, 17.746], [9.37, 2.07, 24.794], [9.662, 7.062, 16.792], [4.122, 8.467, 24.371], [7.62, 1.745, 22.98], [4.657, 8.623, 20.883], [5.87, 5.881, 23.272], [9.252, 5.844, 21.107], [4.886, 0.984, 18.838], [5.649, 3.549, 20.732], [9.298, 0.448, 21.162], [2.37, 7.321, 24.796], [7.344, 1.869, 19.825], [5.87, 0.632, 23.27], [9.371, 7.32, 24.796], [3.993, 4.121, 18.758], [1.486, 3.227, 19.872], [4.119, 4.467, 22.789], [7.742, 3.504, 20.936], [7.62, 9.718, 22.784], [0.511, 4.765, 20.686], [4.119, 9.717, 22.787], [4.045, 1.936, 15.618], [2.368, 9.762, 24.744], [2.37, 0.632, 23.271], [0.621, 6.995, 22.981], [9.371, 0.632, 23.269], [5.871, 2.071, 24.795], [5.87, 4.513, 24.746], [8.804, 8.423, 20.045], [9.699, 3.149, 21.133], [7.621, 3.217, 24.371], [4.121, 1.745, 22.981], [7.983, 4.507, 19.236], [4.12, 6.994, 22.984], [7.618, 4.468, 22.787], [2.368, 4.512, 24.747], [7.697, 6.807, 19.982], [9.371, 5.881, 23.272], [7.621, 10.177, 20.263], [0.976, 0.226, 18.861], [0.795, 5.491, 18.827], [0.51, 1.331, 17.153], [2.981, 0.648, 19.19], [9.37, 4.51, 24.744], [2.248, 0.935, 21.072], [8.626, 3.312, 17.662], [5.871, 9.763, 24.744], [0.331, 1.54, 20.46], [5.627, 2.702, 18.9], [4.121, 3.216, 24.372], [4.491, 6.709, 15.893], [4.03, 10.079, 14.839], [6.347, 8.452, 19.82], [9.92, 9.977, 16.802], [3.265, 0.66, 15.811], [7.562, 7.021, 15.408], [7.73, 10.333, 18.094], [8.447, 0.037, 16.75], [5.357, 4.197, 15.46], [9.79, 8.399, 14.672], [8.27, 6.456, 16.63], [2.161, 7.595, 16.587], [0.741, 8.113, 18.804], [2.65, 5.101, 16.227], [3.375, 10.352, 17.108], [0.213, 3.385, 16.902], [7.427, 6.766, 17.921], [5.549, 8.746, 17.163], [2.975, 6.577, 15.863], [2.591, 6.711, 14.296], [1.762, 0.744, 15.446], [7.687, 9.87, 15.633]]}, "structure_after_r2SCAN": {"cell_angstrom": [10.5, 10.5, 30.0], "elements": "O O O O O Si O Si O O O O Si O Si O Si O Si O O O O Si O Si Si Si O Si O O O Si O Si Si O Si Si O O Si O O Si O Si O O O O O O O Si Si O O O O Si O O O O O O Si O O Si O O O O Hf O Hf Hf Hf Hf O O O O O O O Hf O O O O O O Hf O Hf Hf O O O O O O Hf O O O O Hf O Hf O O O Hf O Hf O O O O Hf O O O O O Hf Hf Hf O O Hf Hf O O Hf O Hf Hf Hf O O O O P O O P Ba Ba P O Ba O O O O Ba P O O O", "tags": "1110100010101001100111111110100100011111110100100011001110100000010000101121112222212122212111212212111121221121212122222211221222121111121121121111111111111111111111", "positions_angstrom": [[4.229, 1.804, 10.264], [2.214, 7.803, 9.884], [6.057, 5.536, 11.406], [7.817, 4.798, 7.97], [10.465, 4.046, 12.094], [1.522, 1.25, 6.219], [5.402, 3.393, 7.713], [4.64, 0.647, 6.35], [6.315, 10.424, 12.809], [2.52, 8.545, 5.399], [4.099, 4.737, 9.756], [1.077, 5.396, 6.699], [4.572, 0.428, 9.467], [9.558, 6.74, 7.931], [8.636, 4.002, 6.813], [9.583, 0.861, 9.237], [3.335, 7.557, 12.934], [3.071, 0.876, 6.105], [10.462, 2.067, 8.572], [4.311, 8.836, 12.841], [1.886, 8.204, 12.499], [7.646, 6.798, 9.727], [3.965, 1.019, 12.738], [9.839, 5.391, 11.438], [10.268, 1.323, 11.71], [1.125, 8.028, 11.07], [4.804, 10.296, 13.382], [1.106, 8.886, 6.116], [8.48, 5.975, 12.13], [4.436, 5.568, 5.718], [0.708, 10.421, 5.656], [0.616, 2.891, 9.79], [4.964, 9.688, 5.716], [10.241, 6.297, 6.511], [1.336, 2.779, 5.613], [6.766, 9.688, 11.446], [4.519, 5.079, 11.295], [8.256, 10.165, 11.104], [3.689, 2.247, 11.748], [9.72, 0.153, 10.702], [3.669, 6.31, 11.932], [9.455, 4.941, 9.935], [2.011, 4.146, 6.246], [0.203, 9.341, 10.777], [1.316, 8.785, 7.743], [4.153, 4.334, 8.197], [2.111, 2.526, 11.853], [5.995, 3.208, 6.188], [0.04, 7.7, 5.733], [4.352, 5.691, 7.338], [0.319, 6.654, 11.284], [9.498, 5.6, 16.727], [7.597, 3.036, 6.082], [9.241, 5.176, 5.844], [3.162, 10.118, 9.399], [0.595, 2.701, 11.395], [7.232, 6.626, 11.291], [9.753, 3.099, 7.554], [6.792, 8.093, 11.746], [5.626, 4.54, 5.323], [3.855, 8.33, 7.638], [4.02, 8.399, 6.008], [4.667, 7.1, 5.272], [5.421, 1.825, 5.584], [1.115, 1.322, 7.764], [5.732, 10.085, 10.24], [2.792, 3.655, 7.599], [5.012, 0.698, 7.934], [2.661, 8.774, 8.66], [3.067, 4.83, 5.204], [4.389, 3.677, 12.111], [8.626, 5.834, 8.899], [7.004, 11.141, 21.466], [4.493, 9.944, 20.009], [3.561, 2.785, 25.081], [5.365, 7.608, 20.042], [5.403, 5.843, 20.805], [7.264, 6.792, 21.463], [8.811, 9.183, 24.654], [3.559, 6.596, 23.559], [1.81, 9.184, 24.657], [1.811, 3.932, 24.656], [8.811, 7.71, 23.266], [7.742, 3.736, 17.577], [1.81, 10.434, 23.072], [9.869, 2.222, 16.749], [1.811, 2.461, 23.267], [7.062, 8.038, 25.08], [1.811, 5.184, 23.074], [2.999, 4.706, 18.233], [10.558, 10.477, 25.028], [3.504, 6.289, 21.483], [10.905, 2.686, 19.076], [3.438, 2.726, 17.943], [10.56, 2.785, 25.08], [10.766, 7.71, 17.218], [5.311, 9.182, 24.658], [8.81, 2.46, 23.266], [5.858, 9.288, 21.182], [7.06, 6.596, 23.558], [10.46, 6.577, 21.394], [5.982, 1.666, 19.013], [6.843, 4.304, 21.025], [10.458, 1.153, 21.451], [3.56, 8.036, 25.083], [8.478, 2.536, 20.138], [7.06, 1.347, 23.556], [10.56, 8.036, 25.082], [5.139, 4.775, 19.02], [2.637, 3.908, 20.145], [5.308, 5.182, 23.075], [8.929, 4.143, 21.268], [8.81, 10.433, 23.071], [1.686, 5.471, 20.985], [5.308, 10.432, 23.073], [5.011, 2.227, 15.617], [3.558, 10.478, 25.031], [3.56, 1.347, 23.557], [1.811, 7.71, 23.268], [10.56, 1.348, 23.555], [7.06, 2.787, 25.081], [7.06, 5.228, 25.033], [9.981, 9.114, 20.29], [10.891, 3.858, 21.451], [8.81, 3.932, 24.657], [5.311, 2.46, 23.268], [9.198, 5.182, 19.572], [5.31, 7.709, 23.27], [8.808, 5.183, 23.074], [3.557, 5.227, 25.034], [8.874, 7.49, 20.285], [10.561, 6.597, 23.558], [8.786, 10.852, 20.546], [2.105, 0.915, 19.18], [1.988, 6.181, 19.122], [1.579, 1.999, 17.494], [4.114, 1.28, 19.456], [10.56, 5.226, 25.03], [3.45, 1.656, 21.332], [9.752, 4.013, 17.971], [7.061, 10.478, 25.03], [1.501, 2.23, 20.783], [6.777, 3.348, 19.249], [5.31, 3.932, 24.658], [5.359, 7.323, 15.724], [4.65, 10.343, 14.969], [7.527, 9.142, 20.095], [10.957, 10.653, 17.214], [4.172, 1.035, 15.995], [8.729, 7.757, 15.752], [8.737, 11.021, 18.375], [9.5, 0.726, 17.065], [6.171, 4.586, 15.871], [11.071, 9.085, 15.173], [9.384, 7.12, 16.962], [3.072, 8.179, 16.601], [1.92, 8.775, 19.101], [3.699, 5.689, 16.501], [4.417, 10.84, 17.329], [1.313, 4.051, 17.229], [8.497, 7.387, 18.233], [6.658, 9.254, 17.409], [3.872, 7.119, 15.919], [3.197, 6.982, 14.426], [2.651, 1.195, 15.76], [8.798, 10.573, 15.91]]}, "run_times": ["melt and quench of 2 cells with the learned potential PET-MAD, 64 runs (166 atoms): 2,567 to 7,205 s each on 4 vCPUs (AMD EPYC, Intel Xeon).", "r²SCAN relaxation, 128 runs (166 atoms): 124 to 1,775 s each on 16 vCPUs (AMD EPYC, Intel Xeon).", "HSE06 single point, 4 runs (166 atoms): 391 to 830 s each on 16 vCPUs (AMD EPYC)."]}